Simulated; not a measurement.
{"formula": "Tl2CeU2S6", "space_group": "C2/m", "property": "band gap", "method": {"name": "HSE06, without phonons or spin–orbit coupling", "program": "dft", "known_error": "We have no test on such magnets, and in our tests on four magnetic dioxides of actinides HSE06 missed the measured gap by 0.3 eV on average."}, "notes": ["The least direct gap is taken within one spin.", "Spin–orbit coupling, which is left out, may narrow or close this gap.", "In our tests on 202 insulators with thallium, it took 0.15 eV off the gap in the median, and up to 1.0.", "HSE06's band edges were sought on its k-mesh, at points where the ground state's bands lie at or near their edges, and where its own levels pointed to a narrower gap. So a place that symmetry doesn't fix is usually taken from those bands, and is only rough.", "HSE06 with spin–orbit coupling isn't set up here for magnets.", "Coordinates of k are in the reciprocal axes of the conventional cell.", "The remaining notes are on the crystal's structure and ground state.", "r²SCAN leaves the 4f electron of trivalent Ce at the Fermi level, which can make an insulator a metal. A partly filled 4f shell has several states in r²SCAN, and a calculation can end in one that is up to 0.1 eV per atom above the lowest.", "A partly filled 5f shell has several states in r²SCAN, and a calculation can end in one that is up to 0.1 eV per atom above the lowest, with another gap and another ranking of the magnetic orders.", "The ground state's moments on uranium are the spins alone, without the orbital moments that spin–orbit coupling brings. The real moments on uranium, and their order, may be quite different, or they may vanish.", "r²SCAN puts the filled 5f levels of uranium too high and the empty ones too low, which can close a gap, and then makes its magnetic order unreliable.", "r²SCAN+rVV10 can give a metal moments that are too large, or that the real one lacks, and can choose the wrong order."], "caution": "Some of these results are doubtful; see the notes after them.", "values": {"band_gap_eV": 0.72, "gap_type": "indirect", "valence_top_at": "near k = (0.5, 0.5, −0.17)", "conduction_bottom_at": "zone-boundary point k = (0.5, 0.5, −0.5)", "least_direct_gap_eV": 0.78, "least_direct_gap_at": "zone-boundary point k = (0.5, 0.5, −0.5)", "band_gap_with_spin_orbit_eV": null}, "structure": {"cell": {"a": 7.061, "b": 12.429, "c": 7.724, "beta": 107.51}, "sites": [["Tl", "4g", 0, 0.1652, 0], ["Ce", "2c", 0, 0, 0.5], ["U", "4h", 0, 0.3344, 0.5], ["S", "4i", 0.2764, 0, 0.2996], ["S", "8j", 0.2361, 0.1726, 0.6993]], "relaxed_in": "r²SCAN+rVV10", "starting_structure": "a calculated one from the Alexandria database"}, "ground_state": {"method": "r²SCAN+rVV10", "program": "dft", "energy_above_hull_meV_per_atom": 80, "band_gap_eV": 0.0, "band_gap_with_spin_orbit_eV": 0.0, "magnetic_order": "ferromagnetic", "kind_of_order_is_decided_in_this_method": false}, "notes_on_the_results": {"notes": ["Both edges belong to the majority spin.", "HSE06's state is the lower of two that were found with the d or f orbitals filled differently, by 3 meV per atom.", "The structure was relaxed as a metal's, since r²SCAN+rVV10 leaves it no gap.", "The remaining notes are on the crystal's structure and ground state.", "The magnetic order is undecided, since the lowest states are too close to rank with confidence.", "Spin–orbit coupling takes the ground state's density of states at the Fermi level from 0.29 to 0.36 per eV per atom."]}, "run_times": {"this_property": ["HSE06 single point with band energies (11 atoms, 48 k-points, bands at 5 k-points, spin-polarised): 34 min on 16 vCPUs (Intel Xeon).", "HSE06 single point with band energies, 2 runs (11 atoms, 48 k-points, spin-polarised): 31 min (bands at 5 k-points) and 50 min (bands at 8 k-points) on 32 vCPUs.", "PBEsol+U single point, 2 runs (11 atoms, 8 k-points, spin-polarised): 19 s to 3.2 min each on 4 vCPUs (Intel Xeon).", "PBEsol+U search for the lowest filling of the orbitals (11 atoms, 8 k-points, spin-polarised, light settings): 6.1 min on 4 vCPUs (Intel Xeon).", "Together these used 53 vCPU-hours."]}}